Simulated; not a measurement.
{"title": "On amorphous HfO₂ with 6.7 F per nm², Ga(CH₃)₃ hands one CH₃ to one Hf atom, and leaves with one of the surface's halogen atoms", "sort": "barrier of a ligand exchange", "process": "A model of a step in thermal atomic layer etching. Materials and reagents are varied systematically, so this pair needn't be a known or workable etch.", "equation": "F* + Ga(CH₃)₃ → CH₃* + GaF(CH₃)₂", "notation": "A star marks what is bound to the surface. Each gas is the one written molecule, though some would condense or form dimers, as those of Al and Ga do strongly.", "surface": "amorphous HfO₂ with 6.7 F per nm². The reacting atom is one of the top Hf atoms, chosen for its bonds to F. It starts with 5 F and 1 O as neighbours, of which 1 F is terminal. Only paths that hand the ligand to that atom were searched. A deeper search found a form 0.21 eV lower in r²SCAN+rVV10, from which no path was sought.", "series": [{"series": "On fluorides and fluorinated surfaces, Ga(CH₃)₃ hands one CH₃ to a metal atom, and leaves with one of the surface's halogen atoms", "what_changes": "the surface", "here": "amorphous HfO₂ with 6.7 F per nm²"}, {"series": "On surfaces of HfO₂ that end in a halide, Ga(CH₃)₃ hands one CH₃ to a metal atom, and leaves with one of the surface's halogen atoms", "what_changes": "the face or the site", "here": "amorphous HfO₂ with 6.7 F per nm²"}, {"series": "On amorphous HfO₂ with 6.7 F per nm², a reagent hands one CH₃ to one Hf atom, and leaves with one of the surface's halogen atoms", "what_changes": "the reagent", "here": "Ga(CH₃)₃"}, {"series": "On amorphous HfO₂ with 6.7 F per nm², M(CH₃)₃ hands one CH₃ to one Hf atom, and leaves with one of the surface's halogen atoms", "what_changes": "the central atom M", "here": "Ga"}, {"series": "On amorphous HfO₂ with 6.7 F per nm², GaL₃ hands one L to one Hf atom, and leaves with one of the surface's halogen atoms", "what_changes": "the ligand L", "here": "CH₃"}], "method": {"slab": "The slab was cut from a glass that the learned potential PET-MAD-S 1.6 quenched from the melt, and that r²SCAN+rVV10 relaxed to zero stress. Its lower part is held, and carries three split water molecules. That potential placed the water, and annealed the slab, and r²SCAN+rVV10 then chose among several forms. The top's F atoms took the places of the hydroxyls from four split water molecules. For this record DFT relaxed all but the 49 held atoms of the slab's 97 (Hf₂₈H₆O₅₅F₈), in a periodic cell of 11.05 by 10.82 Å at 92° (1.19 nm²) that is 30 Å high.", "dft": "Plane-wave PAW DFT, with a cutoff of 570 eV (around which the plane waves fade out), the Γ point alone, Gaussian smearing of 0.02 eV and a dipole correction. Each gas is one molecule in a box, at the same cutoff. Structures were converged on r²SCAN+rVV10's own forces, to 0.03 eV/Å unless a doubt says otherwise, by our optimiser, in which a learned potential only chooses the next point. Each energy is then a single point with a search for lower electronic states, magnetic ones included. The values in HSE06-D3(BJ), rev-vdW-DF2, RPBE and ωB97M-V are such single points on r²SCAN+rVV10's structures, and not those methods' own minima or saddles. RPBE has no dispersion term, so can put a state that dispersion binds, as it does a large adsorbed molecule, far too high.", "search": "Paths were searched with the potential PET-MAD (PET-MAD-S 1.6, learned from r²SCAN without spin), with D3(BJ) added. From 33 choices of reacting atoms it relaxed 326 poses with the bonds half made, tried to climb from 60 of them to saddles, and drove the bonds from 30 other starts, and found 25 paths, repeats included. The choices were of these sorts: Ga goes to a terminal F of the same Hf atom; Ga goes to a bridging F of the same Hf atom; Ga goes to a bridging F that isn't bonded to that Hf atom. 2 of the lowest paths were then tried in the DFT run that gave the path that was first chosen. Those counts are of one of this case's two tries. Each saddle has a negative curvature in DFT, and was followed down on both sides. A lower path, or another reaction altogether, may exist. Any barrier between the gas and the path's start wasn't searched for in DFT. Where a path's products lie above its saddle, it was ranked mostly by their energy in the potential. The potential also searched for deeper bound states, from about 30 starts in which the ligand had already passed. In r²SCAN+rVV10, none had a rise to the products over 0.1 eV above the path's largest. DFT relaxed the adsorbed complex from a given start, which came from a separate calculation of this gas's adsorption anywhere on this face.", "zero_point_terms": "They are harmonic, from the vibrations of 20 atoms at and around the reacting bonds, with all the others held.", "warnings": "The optimiser's points go through the program's interface for dynamics, which can warn of a trajectory's energy whenever the search jumps to an unrelated structure. A real change of electronic state at a given structure shows against its single point, and is then listed as a doubt."}, "known_errors": ["This sort missed our check against the temperatures at which chlorosilanes begin to exchange Cl for F on fluoride powders, which tests only an order. Over 14 cases, the path's highest point over the free reagent in r²SCAN+rVV10 put 16 of 22 like pairs (73%) in the measured order, where the mark was 75% and chance gives 50%. No other reagent or sort of surface was tested. Si(CH₃)₄, which doesn't react, lay above SiCl₄ on 5 of the 5 fluorides that have both values, where the mark was 5 of 6. No single step's measured barrier was found.", "A search with twice the effort and another seed led DFT to a highest saddle or a product over 0.1 eV lower in 8 of 28 repeated cases (by up to 1.19 eV), and to another sort of outcome in 3. On bare oxides alone, it found a lower one in 4 of 7. A finer k-mesh changed 14 cases' energies by 0.003 eV on average (0.4% of their mean size), and by at most 0.01.", "Molecules and crystals passed our check of the changes between like cases, against measured or tabulated enthalpies, which include the vibrations that these energies lack. r²SCAN+rVV10's mean errors, with their shares of the enthalpies' mean size, were 0.17 eV (5%) for 19 sublimations of halides, 0.10 eV (9%) for 13 gaseous dimers and adducts, 0.31 eV (33%) for 9 gas reactions that each exchange two to four F for Cl (half of it from InF₃ alone) and 0.33 eV (35%) for 4 reactions that form gaseous acetylacetonates. In the first two groups its values mostly lie above the enthalpies. On r²SCAN+rVV10's structures the four shares were 4, 8, 50 and 52% in HSE06-D3(BJ); 11, 10, 39 and 46% in rev-vdW-DF2; 43, 42, 41 and 53% in RPBE; 4, 5, 35 and 24% in ωB97M-V.", "Energies are electronic ones, extrapolated to no smearing, with no zero-point, thermal or entropy terms and no spin–orbit coupling. They hold for this slab and coverage, and the slab's size wasn't varied for this case."], "doubts": ["This is one patch of 1.2 nm² of one glass, whose sites differ from each other and from other patches'.", "Some of these results are doubtful; see the notes after them."], "reacting_bonds": {"site_and_mechanism": "Ga goes to a terminal F of the same Hf atom", "bonds_to_form": ["C107–Hf55", "Ga98–F97"], "bonds_to_break": ["Ga98–C107"], "bonds_free_to_break_or_stay": ["F97–Hf55"]}, "outcome": "One saddle was found on the path. The step's largest rise is from the adsorbed complex to the products apart. ", "values": [{"quantity": "barrier", "definition": "The energy of the saddle less that of the adsorbed complex. The path itself starts 0.58 eV above the latter, and no barrier between those two was calculated.", "eV": {"r²SCAN+rVV10": 1.37, "HSE06-D3(BJ)": 1.54, "rev-vdW-DF2": 1.28, "RPBE": 0.81, "ωB97M-V": 1.35}, "agreement": "The slab's 4 methods with dispersion span 0.26 eV, or 19% of r²SCAN+rVV10's value.", "zero_point_term_to_add_eV": {"r²SCAN+rVV10": -0.05}}, {"quantity": "saddle's energy from the gas", "definition": "The energy of the saddle less that of the reactants apart. It's negative where the saddle lies below the gas's level.", "eV": {"r²SCAN+rVV10": 0.1, "HSE06-D3(BJ)": 0.21, "rev-vdW-DF2": 0.34, "RPBE": 1.18, "ωB97M-V": 0.07}, "agreement": "The slab's 4 methods with dispersion agree on the sign, and span 0.27 eV. RPBE, without dispersion, has the same sign as r²SCAN+rVV10.", "zero_point_term_to_add_eV": {"r²SCAN+rVV10": 0.03}}, {"quantity": "reverse barrier", "definition": "The energy of the saddle less that of the path's end.", "eV": {"r²SCAN+rVV10": 0.67, "HSE06-D3(BJ)": 0.77, "rev-vdW-DF2": 0.65, "RPBE": 0.74, "ωB97M-V": 0.67}, "agreement": "The slab's 4 methods with dispersion span 0.12 eV, or 18% of r²SCAN+rVV10's value.", "zero_point_term_to_add_eV": {"r²SCAN+rVV10": -0.01}}, {"quantity": "largest rise", "definition": "Each method's own largest rise from one state to a later one, between the reactants and the products, among the states that it calculated. In r²SCAN+rVV10 it's from the adsorbed complex to the products apart.", "eV": {"r²SCAN+rVV10": 2.21, "HSE06-D3(BJ)": 2.26, "rev-vdW-DF2": 1.84, "RPBE": 1.18, "ωB97M-V": 2.22}, "agreement": "The slab's 4 methods with dispersion span 0.42 eV, or 19% of r²SCAN+rVV10's value.", "zero_point_term_to_add_eV": {"r²SCAN+rVV10": -0.09}}, {"quantity": "adsorption energy", "definition": "The energy of the adsorbed complex less that of the reactants apart. It's negative where the gas binds. That state is a chemically bound adduct, with Ga98–O76 formed.", "eV": {"r²SCAN+rVV10": -1.27, "HSE06-D3(BJ)": -1.34, "rev-vdW-DF2": -0.93, "RPBE": 0.37, "ωB97M-V": -1.28}, "agreement": "The slab's 4 methods with dispersion agree on the sign, and span 0.41 eV, or 32% of r²SCAN+rVV10's value. RPBE, without dispersion, has the opposite sign to r²SCAN+rVV10.", "zero_point_term_to_add_eV": {"r²SCAN+rVV10": 0.08}}, {"quantity": "reaction energy", "definition": "The energy of the products apart less that of the reactants apart. It's negative where the step releases energy. The surface after was relaxed from this path's end, and may not be in its lowest form.", "eV": {"r²SCAN+rVV10": 0.94, "HSE06-D3(BJ)": 0.92, "rev-vdW-DF2": 0.91, "RPBE": 0.98, "ωB97M-V": 0.94}, "agreement": "The slab's 4 methods with dispersion agree on the sign, and span 0.03 eV, or 3% of r²SCAN+rVV10's value. RPBE, without dispersion, has the same sign as r²SCAN+rVV10.", "zero_point_term_to_add_eV": {"r²SCAN+rVV10": 0.0}}, {"quantity": "reaction energy before anything leaves", "definition": "The energy of the path's end less that of the reactants apart.", "eV": {"r²SCAN+rVV10": -0.57, "HSE06-D3(BJ)": -0.56, "rev-vdW-DF2": -0.31, "RPBE": 0.43, "ωB97M-V": -0.59}, "agreement": "The slab's 4 methods with dispersion agree on the sign, and span 0.28 eV, or 49% of r²SCAN+rVV10's value. RPBE, without dispersion, has the opposite sign to r²SCAN+rVV10.", "zero_point_term_to_add_eV": {"r²SCAN+rVV10": 0.04}}, {"quantity": "desorption energy of what leaves", "definition": "The energy of the products apart less that of the path's end. It includes the surface's relaxation afterwards, and no barrier to it was searched for.", "eV": {"r²SCAN+rVV10": 1.51, "HSE06-D3(BJ)": 1.48, "rev-vdW-DF2": 1.22, "RPBE": 0.55, "ωB97M-V": 1.53}, "agreement": "The slab's 4 methods with dispersion agree on the sign, and span 0.31 eV, or 21% of r²SCAN+rVV10's value. RPBE, without dispersion, has the same sign as r²SCAN+rVV10.", "zero_point_term_to_add_eV": {"r²SCAN+rVV10": -0.05}}, {"quantity": "reaction energy once the surface has settled", "definition": "The same equation's energy, with the surface after in the lowest form that a separate search found for the ligand on that atom. It was relaxed by DFT, at a cutoff of 570 eV throughout, and no path to it was calculated. This record's doubts don't cover that form. It counts from the lower form of the starting surface, and not from the path's own. Any moves count from a rebuilt surface, 0.21 eV below the prepared one in r²SCAN+rVV10, in which the Hf atom has 5 F and 1 O as neighbours. An O and an F beside that atom have traded sites.", "eV": {"r²SCAN+rVV10": 0.98, "rev-vdW-DF2": 0.96, "RPBE": 1.01, "HSE06-D3(BJ)": 0.96, "ωB97M-V": 0.97}, "agreement": "The slab's 4 methods with dispersion agree on the sign, and span 0.02 eV, or 2% of r²SCAN+rVV10's value. RPBE, without dispersion, has the same sign as r²SCAN+rVV10."}], "rate_constants": {"about": "log₁₀ of rates in s⁻¹ over one saddle at one site, by harmonic transition-state theory. Each takes its method's energies, and r²SCAN+rVV10's quantum vibrations of the atoms that the zero-point terms cover, with those under 50 cm⁻¹ raised to that. The spread is that of the methods with dispersion. It isn't the whole error, since tunnelling, other paths, anharmonic motion and the other atoms' entropy are left out. None is given where a barrier is too low for the theory, or from a molecule that the method binds by under 3kT. They haven't been checked against measurements, and aren't rates of growth or etching.", "tables": [{"of": "From the gas over the saddle. It's for a free site and an ideal gas at 1 Torr, and holds while adsorbed molecules mostly desorb again. None is given where they would mostly fill the site. The products lie above this saddle, so the whole step can be far slower.", "rates": [{"celsius": 150, "log10_per_second": {"r²SCAN+rVV10": null, "HSE06-D3(BJ)": null, "rev-vdW-DF2": -5.0, "RPBE": -15.0, "ωB97M-V": null}}, {"celsius": 250, "log10_per_second": {"r²SCAN+rVV10": -1.8, "HSE06-D3(BJ)": -2.8, "rev-vdW-DF2": -4.1, "RPBE": -12.1, "ωB97M-V": -1.5}, "spread_in_decades": 2.6}, {"celsius": 350, "log10_per_second": {"r²SCAN+rVV10": -1.5, "HSE06-D3(BJ)": -2.3, "rev-vdW-DF2": -3.4, "RPBE": -10.2, "ωB97M-V": -1.2}, "spread_in_decades": 2.2}]}, {"of": "From the adsorbed complex over the saddle. The molecule can desorb instead, so this doesn't rank gases by how readily they react. The products lie above this saddle, so the whole step can be far slower.", "rates": [{"celsius": 150, "log10_per_second": {"r²SCAN+rVV10": -2.4, "HSE06-D3(BJ)": -4.5, "rev-vdW-DF2": -1.3, "RPBE": null, "ωB97M-V": -2.2}, "spread_in_decades": 3.2}, {"celsius": 250, "log10_per_second": {"r²SCAN+rVV10": 0.7, "HSE06-D3(BJ)": -1.0, "rev-vdW-DF2": 1.6, "RPBE": null, "ωB97M-V": 0.9}, "spread_in_decades": 2.6}, {"celsius": 350, "log10_per_second": {"r²SCAN+rVV10": 2.8, "HSE06-D3(BJ)": 1.4, "rev-vdW-DF2": 3.5, "RPBE": null, "ωB97M-V": 2.9}, "spread_in_decades": 2.1}]}, {"of": "Backwards from the path's end over the saddle. The molecule can desorb instead, so this doesn't rank gases by how readily they react.", "rates": [{"celsius": 150, "log10_per_second": {"r²SCAN+rVV10": 4.8, "HSE06-D3(BJ)": 3.6, "rev-vdW-DF2": 5.0, "RPBE": 3.9, "ωB97M-V": 4.9}, "spread_in_decades": 1.4}, {"celsius": 250, "log10_per_second": {"r²SCAN+rVV10": 6.3, "HSE06-D3(BJ)": 5.4, "rev-vdW-DF2": 6.5, "RPBE": 5.6, "ωB97M-V": 6.4}, "spread_in_decades": 1.1}, {"celsius": 350, "log10_per_second": {"r²SCAN+rVV10": 7.3, "HSE06-D3(BJ)": 6.6, "rev-vdW-DF2": 7.5, "RPBE": 6.8, "ωB97M-V": 7.4}, "spread_in_decades": 0.9}]}]}, "notes": ["The potential also found a route to the products apart with no saddle, whose top it puts at +0.8 eV, so the gas may be able to leave without crossing this one.", "The bond Ga98–F97 is already made at the path's start, so the reagent is chemically bound there, and any barrier to that bond's forming is unknown."], "states": {"about": "All of these are r²SCAN+rVV10's, unless a key names another method. An atom's number is its place in the cell, and a bonded neighbour is any atom within about 1.3 times the sum of the covalent radii, which at a saddle can be a mere contact. Energies count from the surface before the step, with any arriving gas far away. An imaginary wavenumber is from DFT's curvature along a direction that the optimiser's model gave, so its size is a lower limit. Stiff vibrations are the harmonic ones above 1300 cm⁻¹, of the atoms around the reacting bonds alone. A slab's gap and edges are those of the whole thin slab at its k-points, surface states and underside included, so they aren't the material's own. Where a molecule has no bound empty level, its LUMO is a state of its box. The dipole is the whole cell's, and is positive where its positive end is on top.", "in_order": [{"state": "the surface before the step", "is": "a minimum", "lengths_Å": {"F97–Hf55": 1.89}, "bonded_neighbours_Å": {"Hf55": "F97 1.89, F72 2.06, F96 2.09, F70 2.15, F94 2.16, O81 1.96", "F97": "Hf55 1.89"}, "bader_charges_e": {"Hf55": 2.81, "F97": -0.69}, "gap_eV": {"r²SCAN+rVV10": 4.34, "HSE06-D3(BJ)": 5.45}, "band_edges_from_the_vacuum_eV": {"r²SCAN+rVV10": {"highest_filled": -7.09, "lowest_empty": -2.74}, "HSE06-D3(BJ)": {"highest_filled": -7.78, "lowest_empty": -2.34}}, "dipole_e_Å": -0.4}, {"state": "the arriving gas", "is": "a molecule of GaC₃H₉", "lengths_Å": {"Ga98–C107": 1.96}, "bonded_neighbours_Å": {"Ga98": "C99 1.96, C107 1.96, C103 1.96", "C107": "H109 1.09, H108 1.09, H110 1.09, Ga98 1.96"}, "bader_charges_e": {"Ga98": 1.31, "C107": -0.41}, "homo_lumo_gap_eV": {"r²SCAN+rVV10": 5.43, "HSE06-D3(BJ)": 6.16}}, {"state": "the adsorbed complex", "is": "a minimum off the path, the lowest that was found with the gas whole, which may lie at another site", "energy_eV": -1.27, "lengths_Å": {"Ga98–C107": 2.04, "Ga98–Hf73": 3.0, "Ga98–O76": 2.12}, "bonded_neighbours_Å": {"Hf73": "O59 1.98, O63 2.02, O66 2.13, O76 2.20, O67 2.57, F77 2.11, C107 2.74", "O76": "Ga98 2.12, Hf69 2.13, Hf60 2.16, Hf73 2.20", "Ga98": "C103 1.94, C99 1.99, C107 2.04, O76 2.12", "C107": "H109 1.09, H110 1.10, H108 1.10, Ga98 2.04, Hf73 2.74"}, "bader_charges_e": {"Hf73": 2.69, "O76": -1.38, "Ga98": 1.35, "C107": -0.5, "sum over the atoms from the gas": 0.02}, "gap_eV": {"r²SCAN+rVV10": 4.39, "HSE06-D3(BJ)": 5.34}, "dipole_e_Å": -0.3, "other_bonds_since_the_reactants": "Hf73–C107 and O76–Ga98 formed"}, {"state": "the path's start", "is": "a minimum", "energy_eV": -0.69, "lengths_Å": {"C107–Hf55": 2.71, "Ga98–F97": 2.07, "Ga98–C107": 2.05, "F97–Hf55": 1.99}}, {"state": "the saddle", "is": "a saddle", "energy_eV": 0.1, "lengths_Å": {"C107–Hf55": 2.28, "Ga98–F97": 1.85, "Ga98–C107": 3.07, "F97–Hf55": 2.15}, "angles_deg": {"Ga98–C107–Hf55": 82, "F97–Hf55–C107": 76, "C107–Ga98–F97": 62, "Hf55–F97–Ga98": 125}, "imaginary_wavenumber_per_cm": 47, "bonded_neighbours_Å": {"Hf55": "O81 2.04, F72 2.07, F96 2.10, F70 2.14, F97 2.15, F94 2.17, C107 2.28", "F97": "Ga98 1.85, Hf55 2.15", "Ga98": "F97 1.85, C103 1.93, C99 1.93", "C107": "H110 1.10, H109 1.10, H108 1.10, Hf55 2.28"}, "bader_charges_e": {"Hf55": 2.75, "F97": -0.77, "Ga98": 1.49, "C107": -0.49}, "gap_eV": {"r²SCAN+rVV10": 4.14, "HSE06-D3(BJ)": 5.14}, "dipole_e_Å": 0.45}, {"state": "the path's end", "is": "a minimum", "energy_eV": -0.57, "lengths_Å": {"C107–Hf55": 2.24, "Ga98–F97": 1.94, "Ga98–C107": 4.62, "F97–Hf55": 2.06}, "bonded_neighbours_Å": {"Hf55": "F97 2.06, F70 2.11, F96 2.15, F72 2.16, F94 2.23, O81 2.07, C107 2.24", "F97": "Ga98 1.94, Hf55 2.06", "Ga98": "C103 1.93, C99 1.93, F97 1.94, F95 1.97", "C107": "H109 1.09, H108 1.10, H110 1.10, Hf55 2.24"}, "bader_charges_e": {"Hf55": 2.74, "F97": -0.77, "Ga98": 1.55, "C107": -0.46}, "gap_eV": {"r²SCAN+rVV10": 3.48, "HSE06-D3(BJ)": 4.49}, "dipole_e_Å": -0.02, "other_bonds_since_the_reactants": "F95–Ga98 formed, and Hf74–F95 parted"}, {"state": "the surface after the step", "is": "a minimum", "lengths_Å": {"C107–Hf55": 2.19}, "stiff_vibrations_per_cm": [1424, 1426, 2997, 3072, 3091], "bonded_neighbours_Å": {"Hf55": "O81 1.96, F72 2.06, F96 2.11, F70 2.14, F94 2.18, C107 2.19", "C107": "H108 1.09, H110 1.09, H109 1.10, Hf55 2.19"}, "bader_charges_e": {"Hf55": 2.65, "C107": -0.5}, "gap_eV": {"r²SCAN+rVV10": 4.29, "HSE06-D3(BJ)": 5.32}, "band_edges_from_the_vacuum_eV": {"r²SCAN+rVV10": {"highest_filled": -6.72, "lowest_empty": -2.42}, "HSE06-D3(BJ)": {"highest_filled": -7.33, "lowest_empty": -2.01}}, "dipole_e_Å": -0.19}, {"state": "the leaving gas", "is": "a molecule of GaC₂H₆F", "lengths_Å": {"Ga98–F97": 1.77}, "bonded_neighbours_Å": {"F97": "Ga98 1.77", "Ga98": "F97 1.77, C103 1.94, C99 1.94"}, "bader_charges_e": {"F97": -0.76, "Ga98": 1.49}, "homo_lumo_gap_eV": {"r²SCAN+rVV10": 5.87, "HSE06-D3(BJ)": 6.65}}]}, "structures": {"about": "Positions in Å of the reacting groups and the atoms that hold them, with the vacuum along +z. The minima and saddles are r²SCAN+rVV10's. The slab is periodic in its plane, so two bonded atoms may be printed a cell apart.", "the path's start": "Hf55 4.59 5.51 16.89; F70 6.74 5.42 16.82; F72 5.17 3.51 16.89; O81 3.38 5.23 15.41; F94 3.12 7.08 17.10; F95 2.84 2.59 16.86; F96 5.47 7.10 15.78; F97 3.51 4.85 18.43; Ga98 4.13 6.01 20.03; C99 4.96 4.64 21.14; H100 5.41 5.07 22.03; H101 4.21 3.91 21.47; H102 5.74 4.10 20.60; C103 2.52 7.04 20.40; H104 1.68 6.38 20.59; H105 2.65 7.66 21.30; H106 2.27 7.70 19.57; C107 5.54 7.03 18.93; H108 5.37 7.66 18.04; H109 5.60 7.80 19.71; H110 6.54 6.58 18.88", "the saddle": "Hf55 4.64 5.52 16.86; F70 6.77 5.43 16.82; F72 5.14 3.51 16.91; O81 3.32 5.23 15.33; F94 3.18 7.11 17.05; F95 2.82 2.47 16.88; F96 5.50 7.12 15.82; F97 2.93 4.71 17.90; Ga98 3.02 3.74 19.47; C99 4.42 2.42 19.65; H100 4.57 2.18 20.70; H101 4.09 1.51 19.14; H102 5.35 2.77 19.21; C103 1.45 4.36 20.41; H104 0.57 3.86 20.00; H105 1.50 4.17 21.48; H106 1.33 5.43 20.24; C107 5.03 6.02 19.05; H108 5.51 7.01 19.05; H109 4.17 6.13 19.73; H110 5.76 5.35 19.51", "the path's end": "Hf55 4.61 5.47 17.00; F70 6.68 5.22 16.70; F72 5.00 3.34 17.09; O81 3.30 5.23 15.41; F94 3.06 7.06 17.12; F95 2.39 2.75 17.05; F96 5.46 7.03 15.79; F97 3.31 4.77 18.44; Ga98 2.31 3.19 18.96; C99 3.60 1.97 19.73; H100 3.43 1.82 20.80; H101 3.52 1.00 19.24; H102 4.61 2.36 19.59; C103 0.50 3.82 19.19; H104 -0.21 3.03 18.92; H105 0.30 4.12 20.22; H106 0.33 4.67 18.53; C107 5.32 6.69 18.74; H108 5.98 7.52 18.46; H109 4.51 7.10 19.34; H110 5.91 6.02 19.39"}, "notes_on_the_results": {"doubts": ["The path's start lies 0.58 eV above the adsorbed complex. No path up to it was converged, so a higher saddle may lie there.", "In the adsorbed complex, from which the barrier counts, the gas is bonded to Hf73 and O76 and not to the reacting site. In r²SCAN+rVV10 0.58 eV of that value is its move from there to the path's start."]}, "run_times": ["search for a molecule's low forms with the learned potential OrbMol-v2, 2 runs (10 to 13 atoms): 24 to 27 s each on 8 vCPUs (AMD EPYC).", "search for the step's paths with the learned potential PET-MAD and D3(BJ), 2 runs (110 atoms): 6,824 to 7,457 s each on 16 vCPUs (AMD EPYC).", "r²SCAN+rVV10 relaxation, with the learned potential PET-MAD choosing the steps, 32 runs (97 to 110 atoms): 42 to 331 s each on 16 vCPUs (AMD EPYC, AMD EPYC 9755, Intel Xeon, Intel Xeon 6975P-C).", "r²SCAN+rVV10 single point, with a search for lower electronic states, 44 runs (97 to 110 atoms): 88 to 304 s each on 16 vCPUs (AMD EPYC, AMD EPYC 9755, Intel Xeon, Intel Xeon 6975P-C, Intel Xeon Platinum 8488C).", "r²SCAN+rVV10 relaxation of a molecule in the DFT code, with the learned potential PET-MAD choosing the steps, 4 runs (10 to 13 atoms): 31 to 54 s each on 8 vCPUs (AMD EPYC, AMD EPYC 9755, Intel Xeon).", "r²SCAN+rVV10 single point of a molecule in the DFT code, with a search for lower electronic states, 6 runs (10 to 13 atoms): 36 to 69 s each on 8 vCPUs (AMD EPYC, AMD EPYC 9755, Intel Xeon).", "r²SCAN+rVV10 search for saddles and their ends in the DFT code, with the learned potential PET-MAD choosing the steps, 3 runs (110 atoms): 1,088 to 4,823 s each on 16 vCPUs (AMD EPYC, AMD EPYC 9755, Intel Xeon).", "rev-vdW-DF2 single point of a molecule in the DFT code, with a search for lower electronic states, 5 runs (10 to 13 atoms): 23 to 52 s each on 8 vCPUs (AMD EPYC, Intel Xeon).", "RPBE single point of a molecule in the DFT code, with a search for lower electronic states, 5 runs (10 to 13 atoms): 14 to 22 s each on 8 vCPUs (AMD EPYC, AMD EPYC 9755).", "HSE06-D3(BJ) single point of a molecule in the DFT code, with a search for lower electronic states, 4 runs (10 to 13 atoms): 36 to 80 s each on 8 vCPUs (AMD EPYC, Intel Xeon).", "ωB97M-V single point of a molecule in the DFT code, with a search for lower electronic states, 3 runs (10 to 13 atoms): 85 to 187 s each on 8 vCPUs (AMD EPYC, AMD EPYC 9755, Intel Xeon).", "rev-vdW-DF2 single point, with a search for lower electronic states, 5 runs (97 to 110 atoms): 62 to 178 s each on 16 vCPUs (AMD EPYC, AMD EPYC 9755, Intel Xeon 6975P-C).", "RPBE single point, with a search for lower electronic states, 5 runs (97 to 110 atoms): 53 to 106 s each on 16 vCPUs (AMD EPYC, AMD EPYC 9755, Intel Xeon 6975P-C).", "HSE06-D3(BJ) single point, with a search for lower electronic states, 5 runs (97 to 110 atoms): 20 to 26 s each on one H100.", "ωB97M-V single point, with a search for lower electronic states (97 atoms): 43 s on one H200.", "rev-vdW-DF2 single points on 4 structures in the DFT code, with a search for lower electronic states, 3 runs (110 atoms): 235 to 529 s each on 16 vCPUs (AMD EPYC, AMD EPYC 9755, Intel Xeon).", "RPBE single points on 4 structures in the DFT code, with a search for lower electronic states, 3 runs (110 atoms): 189 to 400 s each on 16 vCPUs (AMD EPYC, Intel Xeon, Intel Xeon 6975P-C).", "HSE06-D3(BJ) single points on 4 structures in the DFT code, with a search for lower electronic states, 3 runs (110 atoms): 81 to 93 s each on one H100.", "ωB97M-V single points on 4 structures in the DFT code, with a search for lower electronic states, 3 runs (110 atoms): 179 to 209 s each on one H100.", "r²SCAN+rVV10 force constants by finite differences in the DFT code, 14 runs (97 to 110 atoms): 387 to 3,003 s each on 16 vCPUs (AMD EPYC, AMD EPYC 9755, Intel Xeon, Intel Xeon 6975P-C).", "r²SCAN+rVV10 force constants by finite differences in the DFT code, 4 runs (10 to 13 atoms): 141 to 337 s each on 8 vCPUs (AMD EPYC, AMD EPYC 9755).", "ωB97M-V single point, with a search for lower electronic states, 4 runs (97 to 110 atoms): 49 to 63 s each on one H100.", "search for bound states with the learned potential PET-MAD and D3(BJ), 2 runs (110 atoms): 377 to 420 s each on 16 vCPUs (AMD EPYC, AMD EPYC 9755).", "search for low forms with the learned potential PET-MAD and D3(BJ), 2 runs (92 to 100 atoms): 1,803 to 3,118 s each on 16 vCPUs (AMD EPYC).", "search for low forms with the learned potential PET-MAD and D3(BJ), 2 runs (92 to 97 atoms): 1,340 to 1,864 s each on 32 vCPUs (AMD EPYC, Intel Xeon).", "r²SCAN+rVV10 relaxation of a molecule in the DFT code, with the learned potential OrbMol-v2 choosing the steps, 2 runs (10 to 13 atoms): 18 to 20 s each on 16 vCPUs (AMD EPYC).", "HSE06-D3(BJ) single point of a molecule in the DFT code, with a search for lower electronic states (13 atoms): 14 s on one H200.", "ωB97M-V single point of a molecule in the DFT code, with a search for lower electronic states, 2 runs (10 to 13 atoms): 19 to 20 s each on one H200.", "a run of the DFT code that needed more memory (10 atoms): 65 s on 8 vCPUs (AMD EPYC)."]}